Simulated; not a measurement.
{"step": "CH3CHC* → CH2CHC* + H*", "face": "C54-TiSi₂(131)", "about": "Part of a network of reactions for the thermal atomic layer deposition of TiSi2 on itself. The slab was cut from the crystal at rev-vdW-DF2's lattice (a = 4.805, b = 8.267, c = 8.541 Å), and is 7.5 Å thick, with its lowest 50% of atoms held and Si and Ti outermost. In rev-vdW-DF2 its surface energy is 10% above that of the lowest face that was tried, (111), at chemical potentials midway between those of the film's equilibria with its two neighbouring solids. In rev-vdW-DF2's tests of this slab with Cl, CO and an adatom, a finer k-mesh than the energies' moved an energy of adsorption by up to 0.01 eV (0.8%), a wider cell (where the site was the same) by 0.008 eV (0.5%), and more held layers by 0.01 eV (0.7%), where the percentages are of those energies' mean size. By rev-vdW-DF2's static energies this ending would take up more Si even at the film's Si-poor limit, so a lone fragment here binds to a face that would probably be partly covered. The film is taken to be this form of the crystal, though it may grow in another, or be amorphous.", "method": "Plane-wave PAW DFT in our DFT code. rev-vdW-DF2 made the structures and vibrations, from starts that learned potentials proposed, and r²SCAN+rVV10, optB88-vdW and RPBE are single points on those structures. optB88-vdW is close kin to rev-vdW-DF2, so their agreement shows little, and RPBE has no dispersion, so it binds large fragments too weakly. A star marks what is adsorbed. Each fragment is alone in its cell on a clean face, where a film that grows is crowded and rough. Energies are electronic, with no zero-point energy unless they say so. The slab is Ti24Si48, with its lowest 36 atoms held, in a cell of 1.11 nm² by 25 Å, with a dipole correction. Its k-mesh is 2×2 shifted for structures and 3×3 shifted for energies, which are extrapolated from a Gaussian smearing of 0.2 eV. Each energy had a search for lower electronic states. rev-vdW-DF2's also tested for a magnet, and the other methods have spin only where it found one. Wavenumbers are with the slab held still, so by the reduced mass the stretch of a bond to one of its atoms is too low, by up to about half where that atom is much the lighter. Reactants and products are each at their lowest found, and apart, from runs that aren't among those timed here. Atoms count as bonded within 1.22 times the sum of their covalent radii plus 0.1 Å, and hollows of different stacking aren't told apart.", "search": "The learned potential PET-MAD began 18 scans and 40 guesses with the bonds half made, and refined the lowest, which it also tried at 24 other places. Another learned potential climbed from 32 copies of the lowest tops. DFT tried 2 of the lowest paths, and a lower one may exist. Moves between sites and conformers are taken to be faster than the step. One calculator jumped between all these structures, which is the likely cause of any warning on its trajectory's energy.", "known_errors": ["Against 15 barriers of small molecules on Ru, Rh, Ir and NiAl, derived from measurements (three are those of functionals that match molecular beams, one of them RPBE), the mean absolute error was 0.41 eV (46% of the mean size) in rev-vdW-DF2, 0.50 (55%) in r²SCAN+rVV10, 0.35 (39%) in optB88-vdW and 0.16 (18%) in RPBE. On average rev-vdW-DF2 put the 7 from the gas 0.56 eV (77%) too low, the 5 splittings on the surface 0.29 eV (31%) too low and the 3 recombinations 0.28 eV (22%) too high. In rev-vdW-DF2, 29 differences between them of over 0.2 eV (0.87 on average) were 58% off, and 86% had the right sign. So rev-vdW-DF2 missed our pass mark (0.2 eV and 25%, with differences under 50% off and 85% right in sign). RPBE met it. Trends between faces are barely tested. No measured case had a halogen, a precursor or a large ligand, or was on Mo or a silicide.", "A random 162 steps were searched again on PET-MAD alone, about three times as hard and from another seed. In rev-vdW-DF2 its top was over 0.1 eV lower (about 14% of a typical barrier) in 24, and that much higher in 11. Only 10 of the lower ones were converged saddles that lead to the products, and those were at most 0.5 eV lower.", "As a test of the program alone, VASP made r²SCAN+rVV10 single points on the same structures for 1099 steps of smaller fragments without spin. Its barriers differed from our DFT code's by a mean 0.004 eV (0.6% of their mean size), and by at most 0.03."], "outcome": "The top is a saddle that was converged on DFT's forces, with a negative curvature along its mode. DFT relaxations from its two sides gave the structures before and after it. Those could stop at 0.05 eV/Å, so either may be a shelf and no true minimum.", "top_above_the_reactants_eV": {"rev-vdW-DF2": 0.35, "r²SCAN+rVV10": 0.36, "optB88-vdW": 0.39, "RPBE": 0.52, "range": "0.17 eV, 42% of their mean size (0.04 eV without RPBE)"}, "reaction_energy_eV": {"rev-vdW-DF2": 0.11, "r²SCAN+rVV10": 0.14, "optB88-vdW": 0.11, "RPBE": 0.28, "range": "0.17 eV, 106% of their mean size (0.03 eV without RPBE)", "signs": "agree"}, "rates": {"about": "By transition-state theory, at kT/h over the highest in free energy of the top and the two sides, with no tunnelling, diffusion or count of equivalent paths. Where two fragments meet, a constant is per site, and is to be multiplied by both coverages. The adsorbate's atoms vibrate harmonically on a rigid slab, with imaginary modes and those under 50 cm⁻¹ raised to that, which understates the entropy of what is loosely bound.", "°C": [200, 300, 400], "forward": {"rev-vdW-DF2_zero_point_change_to_the_top_eV": -0.15, "rev-vdW-DF2_prefactor_over_the_top_at_300_°C_per_s": "2.4e+12", "log10_rate_constant_per_s": {"rev-vdW-DF2": [10.3, 10.7, 10.9], "r²SCAN+rVV10": [10.1, 10.5, 10.8], "optB88-vdW": [9.8, 10.3, 10.7], "RPBE": [8.4, 9.2, 9.7], "range": [1.9, 1.5, 1.2], "range_without_RPBE": [0.5, 0.4, 0.2]}}, "backward": {"rev-vdW-DF2_zero_point_change_to_the_top_eV": -0.01, "rev-vdW-DF2_prefactor_over_the_top_at_300_°C_per_s": "4.9e+12", "log10_rate_constant_per_s": {"rev-vdW-DF2": [10.2, 10.6, 11.0], "r²SCAN+rVV10": [10.3, 10.8, 11.1], "optB88-vdW": [9.8, 10.3, 10.7], "RPBE": [10.2, 10.7, 11.0], "range": [0.5, 0.5, 0.4], "range_without_RPBE": [0.5, 0.5, 0.4]}}}, "in_rev-vdW-DF2": {"apart": {"CH3CHC*": "C to 2 Si and 1 Ti; C to 1 Ti", "CH2CHC*": "C to 1 Si and 2 Ti; C to 1 Ti (×2)", "H*": "H to 2 Ti"}, "along_the_path": {"before": {"eV_against_the_top_on_the_structures_mesh": -0.29, "parting_C4–H6_Å": 1.16, "bonded": "C to 1 Si and 2 Ti; C to 1 Ti (×2); H to 1 Ti"}, "top": {"eV_against_the_top_on_the_structures_mesh": 0.0, "parting_C4–H6_Å": 1.62, "bonded": "C to 1 Si and 2 Ti; C to 1 Ti (×2); H to 1 Si and 1 Ti"}, "after": {"eV_against_the_top_on_the_structures_mesh": -0.08, "parting_C4–H6_Å": 2.12, "bonded": "C to 1 Si and 2 Ti; C to 1 Ti (×2); H to 1 Si and 1 Ti"}}, "at_the_top": {"bonds_to_the_slab_Å": {"C1–Si(s)": [1.86], "C1–Ti(s)": [2.07, 2.21], "C2–Ti(s)": [2.28], "C4–Ti(s)": [2.38], "H6–Si(s)": [1.86], "H6–Ti(s)": [1.86]}, "own_bonds_Å": {"C1–C2": 1.42, "C2–H3": 1.1, "C2–C4": 1.43, "C4–H5": 1.09, "C4–H7": 1.1}, "bader_charge_e": -1.72, "bader_charges_e": {"C1": -1.31, "C2": -0.1, "H3": 0.03, "C4": -0.17, "H5": 0.05, "H6": -0.26, "H7": 0.04}, "work_function_eV": {"clean": 4.38, "with_it": 4.21}, "d_band_centre_of_the_bonded_atoms_when_clean_eV": 1.09, "largest_move_of_a_slab_atom_Å": 0.24, "wavenumbers_cm-1": "798i 123 252 313 347 400 441 563 613 833 935 1002 1079 1158 1233 1363 1374 1430 2977 2994 3089", "structure_Å": "C1 0.00 0.00 1.01; C2 -0.42 0.88 2.04; H3 0.30 1.57 2.51; C4 -1.80 1.08 2.32; H5 -2.06 1.79 3.11; H6 -2.69 1.86 1.22; H7 -2.47 0.21 2.24; Ti(s) -0.35 -1.35 -0.53; Ti(s) -1.31 1.50 0.03; Si(s) 1.51 0.40 -0.01; Si(s) -3.88 2.66 0.04"}}, "run_times": ["a search for a fragment's poses with the learned potential PET-MAD (79 atoms): 720 s on 16 vCPUs (Intel Xeon).", "a search for a step's saddles with the learned potential PET-MAD (79 atoms): 1,006 s on 16 vCPUs (Intel Xeon).", "rev-vdW-DF2 search for a saddle and its ends in our DFT code, with the learned potential PET-MAD choosing the steps (79 atoms): 274 s on 16 vCPUs (AMD EPYC).", "rev-vdW-DF2 relaxation of a slab in our DFT code (72 atoms): 31 s on 16 vCPUs (AMD EPYC).", "rev-vdW-DF2 single point on a slab in our DFT code, with a search for lower electronic states, 3 runs (72 to 79 atoms): 14 to 344 s each on 16 vCPUs (AMD EPYC, Intel Xeon).", "r²SCAN+rVV10 single point on a slab in our DFT code, with a search for lower electronic states, 2 runs (72 to 79 atoms): 102 to 104 s each on 16 vCPUs (AMD EPYC).", "optB88-vdW single point on a slab in our DFT code, with a search for lower electronic states, 2 runs (72 to 79 atoms): 30 to 31 s each on 16 vCPUs (AMD EPYC).", "RPBE single point on a slab in our DFT code, with a search for lower electronic states, 2 runs (72 to 79 atoms): 40 to 94 s each on 16 vCPUs (Intel Xeon).", "searches for saddles and their ends with a learned potential, and not DFT (79 atoms): 15 s on one shared H100.", "rev-vdW-DF2 force constants of an adsorbate by finite differences in our DFT code, 2 runs (79 atoms): 289 to 417 s each on 16 vCPUs (AMD EPYC, Intel Xeon)."]}